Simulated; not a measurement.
{"formula": "Y3Au2Ga9", "space_group": "Immm", "property": "Mössbauer parameters", "of": {"nucleus": "197Au"}, "method": {"name": "r²SCAN", "program": "dft", "known_error": "Those of linear gold(I) were 11 to 38% too small, and those of square-planar gold(III) up to 1.9 mm/s off, most of all where the measured one is near zero."}, "notes": ["Spin–orbit coupling is left out, which can move the gradients at and beside Au. In our tests it moved some heavy elements' by next to nothing, and Bi's in Bi₂Se₃ by over half.", "The line was fitted to shifts from −1.47 to +2.45 mm/s, so one outside that range may be further off."], "structure": {"cell": {"a": 4.2, "b": 10.192, "c": 12.304}, "sites": [["Y", "2a", 0, 0, 0], ["Y", "4i", 0, 0, 0.3222], ["Au", "4h", 0, 0.2217, 0.5], ["Ga", "2d", 0.5, 0, 0.5], ["Ga", "8l", 0, 0.274, 0.138], ["Ga", "8l", 0, 0.378, 0.3326]], "relaxed_in": "r²SCAN", "starting_structure": "a calculated one from the Alexandria database"}, "values": {"sites": {"Au": {"isomer_shift_mm_per_s": null, "quadrupole_splitting_mm_per_s": -0.36, "Vzz_1e21_V_per_m2": -3.36, "asymmetry": 0.33, "Vzz_axis": "along b"}}}, "ground_state": {"method": "r²SCAN", "program": "dft", "energy_above_hull_meV_per_atom": 19, "magnetic_order": "none"}, "notes_on_the_results": {"notes": ["The parameters are for atoms at rest. Velocities are for the γ ray of 77.3 keV. The splitting has the sign of eQVzz, for the ground level's tabulated quadrupole moment Q of +547 mb (Stone, IAEA, INDC(NDS)-0833, 2021).", "At Au the isomer shift comes out as +2.99 mm/s.", "At Au, a coarser mesh of k-points changes the quadrupole splitting by 0.02 mm/s.", "By Löwdin's projections in the DFT code, Au's d orbitals hold 9.52 electrons, and dxy + dx²−y² − (dxz + dyz)/2 − dz² is −0.04, with z along the axis of Vzz. These counts move charge from anions to cations, so they compare only between sites with like neighbours, and to about 0.03 electron. A positive imbalance makes Vzz more positive, but uneven p orbitals, which aren't counted, often outweigh it.", "The isomer shift is against a source in Pt, from the density at the nucleus by a straight line that is fitted to the measured shifts of 12 sites. It misses those by nearly a fifth of their range, so the shift isn't given as a value."]}, "run_times": {"this_property": ["r²SCAN single point with electric field gradients (14 atoms, 768 k-points): 99 s on 4 vCPUs (Intel Xeon).", "r²SCAN single point with electric field gradients on a coarser k-mesh as a check (14 atoms, 375 k-points): 70 s on 4 vCPUs (Intel Xeon).", "r²SCAN single point (14 atoms, 375 k-points): 10 s on 16 vCPUs (AMD EPYC).", "Together these used 14 vCPU-minutes."]}}